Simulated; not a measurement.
{"formula": "Ca3SeF3", "space_group": "R-3", "property": "band gap under pressure", "method": {"name": "r²SCAN, from cells of slightly less and more volume with the shape and atoms relaxed, at 0 K", "program": "dft", "known_error": "In our tests of r²SCAN on nine mostly stiff crystals without moments, the gap's dE/d ln V was on average 1.0 eV from the measured one and its dE/dP 7 meV per GPa, though a soft crystal's error per GPa can be many times that."}, "notes": ["The remaining notes are on the crystal's structure and ground state.", "The gap in r²SCAN is typically 20 to 30% too narrow, by our tests."], "structure": {"cell": {"a": 6.837, "c": 19.865}, "sites": [["Ca", "18f", 0.0004, 0.3245, 0.0883], ["Se", "6c", 0, 0, 0.3333], ["F", "18f", -0.0004, 0.6669, 0.1278]], "relaxed_in": "r²SCAN", "starting_structure": "a calculated one from the Alexandria database"}, "values": {"gap_slope_with_pressure_meV_per_GPa": 23.7, "gap_slope_with_log_volume_eV": -1.36, "least_direct_gap_slope_with_log_volume_eV": -1.37, "hydrostatic_bulk_modulus_GPa": 57.5}, "ground_state": {"method": "r²SCAN", "program": "dft", "energy_above_hull_meV_per_atom": 92, "band_gap_eV": 1.15, "magnetic_order": "none"}, "notes_on_the_results": {"notes": ["With 2% less and more volume (steps of 0.02 in ln V), and the shape and atoms relaxed, the pressure changes by +1.20 and −1.10 GPa, which is a bulk modulus of 57.5 GPa. Each 1% of volume changes a by 0.38% and c by 0.25%.", "The r²SCAN gap changes by +28 meV when squeezed and by −27 meV when stretched, so dE/d ln V is −1.36 eV and dE/dP is 23.7 meV per GPa.", "The least direct gap changes by +28 meV when squeezed and by −27 meV when stretched, so its dE/d ln V is −1.37 eV and its dE/dP is 23.9 meV per GPa."]}, "run_times": {"this_property": ["r²SCAN relaxation in a fixed cell, 5 runs (14 atoms, 196 k-points): from 9 s (1 step) to 13 s (2 steps) on 16 vCPUs, summing to 54 s.", "r²SCAN single point with band energies, 3 runs (14 atoms, 50 k-points, bands at 37 k-points): 12 to 13 s each on 4 vCPUs (Intel Xeon), summing to 37 s.", "Together these used 17 vCPU-minutes."]}}